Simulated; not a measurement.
{"material": "amorphous SiO₂/largely crystalline HfO₂ with an oxide layer of 50% Ce and 50% Nb", "family": "dipole layers between amorphous silica and largely crystalline hafnia", "design": {"dopant": "Nb", "codopant": "Ce", "share": 50}, "added_cations_1e14_per_cm2": {"Ce": 3.63, "Nb": 3.63}, "method": "Learned potentials made this structure. NEP89 quenched the two films, and PET-MAD relaxed them, and then, with every mass set to 25 u, melted the middle of the stack at 5000 K, held it at 3200 K for 4.5 ps, cooled it to 1400 K in 9 ps and then to 100 K, and relaxed it. r²SCAN at 500 eV (PAW, Γ point, dipole correction) then relaxed it for up to 12 steps, towards 0.12 eV/Å. Atoms tagged 0 stayed where the potentials put them, and those tagged 2 moved as one body. The undoped stacks' and crystalline oxides' values were calculated beforehand in the DFT code, with the same PAW files. A threshold shift is the vacuum step of a blank, which is the same stack with a layer of HfO₂, less this stack's.", "check_against_measurements": "This method missed its check: for six elements, differences between mean shifts were 0.32 V off, where 0.25 was allowed and predicting no change gives 0.44. That supports a large change's direction, and not its size. The other quantities are unchecked. No measured shift was compared for Ce. No measured shift was compared for Nb.", "limits": "There is no silicon channel, gate metal or fixed charge, and the layer was put at the interface by hand. The potentials have no explicit long-range electrostatics. PET-MAD's energies favour large dipoles more than r²SCAN's do, so it probably exaggerates differences between layers. The slab's free faces can set its gap. The melt's height is fixed by an assumed volume for each oxide, which the added thickness mostly repeats.", "note": "This is one small glass. Its step scatters from glass to glass by 0.6 to 1.2 V, depending on the layer, so only the mean of many is a prediction. A state's shares are as the DFT code divides it among the atoms, and another division would give other shares.", "zero_of_the_shifts": "The blank only adds HfO₂ to HfO₂, which should shift nothing, yet its vacuum step lies 0.26 ± 0.05 V from that of the stack with no layer, for an unknown cause. So the zero of these shifts is unsure by about that much, and those from the blank were mostly more negative than the measured ones.", "threshold_shift_of_all_cells_V": {"mean": -0.477, "standard_error": 0.052, "cells": 123, "mean_from_the_stack_with_no_layer": -0.204}, "r2SCAN": {"vacuum_step_hafnia_less_silica_eV": -0.968, "slab_gap_eV": 1.184, "highest_filled_state_shares": {"O": 0.95, "Si": 0.0, "Hf": 0.05, "Nb": 0.0, "Ce": 0.0}, "lowest_empty_state_shares": {"O": 0.04, "Si": 0.0, "Hf": 0.0, "Nb": 0.0, "Ce": 0.96}, "threshold_shift_V": -0.89, "largest_force_left_eV_per_angstrom": 1.119, "dopants": {"Ce": {"effective_coordination_number": 5.16, "oxygen_bond_angstrom": 2.252, "share_of_its_oxygens_on_Si": 0.33, "share_of_its_oxygens_on_Hf": 0.44}, "Nb": {"effective_coordination_number": 4.38, "oxygen_bond_angstrom": 1.898, "share_of_its_oxygens_on_Si": 0.2, "share_of_its_oxygens_on_Hf": 0.65}}, "Si_O_Si_bridges": 41, "oxygens_on_one_Si": 14, "O_O_bonds": 0}, "structure_from_the_learned_potentials": {"cell_angstrom": [10.5, 10.5, 30.0], "elements": "O O Si O Si O O O O O Si Si O O O O O O O Si O O Si O O O O O Si O O O O Si O Si O Si O O Si O O O Si O O O Si O Si Si Si Si Si O O O O O O O O O Si Si Si Si O Si O Si Hf O O O Hf Hf O O O O O O Hf Hf O O O O O O O O O O O O O O O Hf Hf O O Hf Hf O O Hf Hf O O O Hf O O Hf Hf Hf O Hf O O O O O Hf O O Hf Hf O Hf O O O O Hf Hf O O Hf Hf Nb O O Nb Ce Ce O Nb O O Ce O O O O Ce Nb O O O O O O O O O", "tags": "00010011011110000011101100110101000001010110010010111111110011111000000011221221212122212111122122222211211112222122112211212112221121111212111211111111111111111111111111", "positions_angstrom": [[3.497, 2.172, 6.418], [4.709, 10.22, 8.745], [0.591, 2.062, 8.78], [7.498, 2.584, 9.558], [2.102, 1.363, 6.428], [1.678, 7.81, 5.32], [0.853, 2.024, 10.36], [5.028, 7.708, 13.193], [9.574, 1.588, 8.436], [8.563, 0.205, 10.55], [6.85, 4.034, 9.919], [8.498, 4.296, 12.286], [5.471, 3.756, 10.697], [1.025, 2.388, 5.763], [9.637, 4.157, 6.511], [4.038, 8.484, 5.972], [7.383, 0.137, 8.387], [5.687, 0.768, 6.578], [1.338, 5.138, 16.239], [5.509, 8.921, 12.232], [10.486, 6.052, 10.24], [10.448, 8.305, 9.053], [4.323, 2.803, 10.077], [7.683, 4.906, 10.994], [1.365, 6.654, 7.701], [8.922, 6.267, 8.132], [8.337, 7.9, 10.248], [2.534, 8.204, 9.863], [2.509, 8.99, 6.078], [2.149, 7.724, 17.278], [2.26, 10.498, 5.553], [3.077, 3.772, 9.781], [4.19, 7.248, 8.349], [8.236, 1.189, 9.255], [9.948, 6.637, 5.785], [6.011, 10.142, 7.719], [7.526, 5.428, 6.091], [4.104, 8.648, 9.398], [5.747, 3.474, 6.493], [0.682, 1.764, 16.031], [4.978, 2.168, 7.032], [7.1, 9.087, 12.135], [1.272, 3.793, 12.251], [4.911, 2.234, 8.676], [9.001, 5.64, 6.64], [4.024, 1.652, 11.163], [5.216, 6.1, 6.453], [1.629, 1.094, 7.976], [0.295, 2.533, 11.809], [0.963, 3.523, 8.14], [4.192, 1.253, 12.738], [9.471, 7.05, 9.456], [4.937, 3.729, 14.564], [4.109, 6.4, 13.473], [8.44, 9.216, 11.243], [4.948, 8.532, 10.742], [4.991, 10.345, 12.764], [9.701, 9.03, 12.241], [6.573, 4.87, 8.546], [2.074, 9.091, 7.631], [7.636, 3.673, 13.528], [5.051, 5.099, 13.71], [2.785, 0.99, 13.412], [4.921, 2.44, 13.582], [10.092, 8.39, 13.681], [6.244, 4.941, 6.939], [4.938, 7.596, 6.981], [1.471, 7.997, 8.626], [6.199, 8.6, 7.253], [1.042, 6.544, 6.102], [1.518, 5.007, 5.818], [0.704, 3.779, 6.538], [10.007, 0.251, 20.117], [0.159, 1.432, 12.936], [6.402, 6.532, 22.865], [9.902, 4.009, 22.675], [6.038, 3.547, 20.557], [8.152, 5.416, 23.157], [8.147, 9.296, 24.611], [8.187, 10.343, 21.031], [6.402, 4.007, 22.673], [8.022, 4.584, 20.51], [2.901, 6.531, 22.866], [8.095, 5.31, 16.275], [4.651, 5.417, 23.157], [1.15, 0.169, 23.143], [8.155, 6.857, 24.677], [6.614, 1.699, 19.7], [9.9, 1.288, 22.857], [7.538, 6.852, 18.316], [4.761, 6.372, 17.268], [3.089, 2.065, 17.835], [4.785, 5.17, 21.069], [4.649, 9.296, 24.614], [4.651, 6.856, 24.68], [2.871, 6.97, 20.026], [6.398, 9.26, 22.661], [4.649, 4.043, 24.626], [9.901, 6.534, 22.855], [4.649, 1.601, 24.671], [9.902, 9.262, 22.659], [6.402, 8.006, 24.247], [5.852, 7.918, 18.048], [4.393, 0.233, 21.022], [2.901, 9.257, 22.66], [8.018, 4.92, 18.388], [10.117, 3.97, 20.561], [9.126, 0.105, 18.203], [1.552, 3.23, 19.927], [1.15, 5.417, 23.156], [9.902, 8.004, 24.242], [1.152, 4.043, 24.628], [1.15, 1.6, 24.674], [6.068, 4.235, 18.649], [2.901, 8.006, 24.248], [2.9, 1.283, 22.855], [6.583, 9.876, 18.494], [1.162, 0.711, 14.458], [9.901, 2.75, 24.255], [6.401, 2.749, 24.253], [9.316, 3.105, 11.539], [4.597, 3.414, 17.447], [8.15, 4.042, 24.629], [6.919, 8.336, 16.294], [2.899, 4.007, 22.672], [2.501, 10.43, 15.963], [7.938, 1.441, 15.659], [4.649, 0.167, 23.141], [1.146, 6.855, 24.677], [6.4, 1.284, 22.859], [7.481, 1.106, 17.682], [2.914, 4.926, 20.289], [8.15, 1.6, 24.675], [2.64, 1.498, 19.892], [1.409, 0.278, 21.05], [3.681, 3.803, 15.631], [9.566, 2.157, 20.28], [1.15, 9.295, 24.613], [3.161, 8.792, 20.47], [8.151, 0.17, 23.142], [8.186, 3.035, 17.512], [0.541, 9.019, 19.379], [6.292, 10.235, 20.411], [2.901, 2.749, 24.251], [8.319, 7.216, 16.122], [8.8, 7.64, 14.339], [3.115, 10.119, 18.842], [3.884, 0.155, 17.131], [1.941, 5.274, 10.644], [0.941, 3.168, 17.495], [0.1, 9.551, 14.713], [2.937, 6.244, 16.718], [0.933, 1.105, 18.663], [4.622, 9.052, 16.849], [0.754, 5.271, 14.106], [0.778, 7.31, 13.575], [3.188, 6.56, 14.813], [1.087, 5.328, 21.118], [9.873, 3.73, 15.107], [0.603, 9.493, 17.45], [8.11, 3.27, 15.396], [10.013, 4.659, 18.659], [5.117, 8.45, 19.969], [3.015, 4.712, 18.19], [9.511, 5.373, 12.904], [3.062, 6.071, 12.269], [9.827, 7.772, 16.946], [6.072, 3.639, 15.743], [4.139, 2.953, 20.053], [5.385, 1.434, 17.066]]}, "structure_after_r2SCAN": {"cell_angstrom": [10.5, 10.5, 30.0], "elements": "O O Si O Si O O O O O Si Si O O O O O O O Si O O Si O O O O O Si O O O O Si O Si O Si O O Si O O O Si O O O Si O Si Si Si Si Si O O O O O O O O O Si Si Si Si O Si O Si Hf O O O Hf Hf O O O O O O Hf Hf O O O O O O O O O O O O O O O Hf Hf O O Hf Hf O O Hf Hf O O O Hf O O Hf Hf Hf O Hf O O O O O Hf O O Hf Hf O Hf O O O O Hf Hf O O Hf Hf Nb O O Nb Ce Ce O Nb O O Ce O O O O Ce Nb O O O O O O O O O", "tags": "00010011011110000011101100110101000001010110010010111111110011111000000011221221212122212111122122222211211112222122112211212112221121111212111211111111111111111111111111", "positions_angstrom": [[3.497, 2.172, 6.418], [4.709, 10.22, 8.745], [0.591, 2.062, 8.78], [7.471, 2.563, 9.561], [2.102, 1.363, 6.428], [1.678, 7.81, 5.32], [0.956, 1.955, 10.34], [5.148, 7.714, 13.191], [9.574, 1.588, 8.436], [8.589, 0.206, 10.541], [6.817, 4.013, 9.898], [8.504, 4.112, 12.198], [5.442, 3.775, 10.669], [1.025, 2.388, 5.763], [9.637, 4.157, 6.511], [4.038, 8.484, 5.972], [7.383, 0.137, 8.387], [5.687, 0.768, 6.578], [1.517, 4.906, 16.111], [5.545, 8.945, 12.224], [10.424, 6.064, 10.265], [10.448, 8.305, 9.053], [4.282, 2.837, 10.053], [7.66, 4.828, 11.008], [1.365, 6.654, 7.701], [8.922, 6.267, 8.132], [8.282, 7.917, 10.182], [2.537, 8.204, 9.866], [2.509, 8.99, 6.078], [2.373, 7.564, 16.994], [2.26, 10.498, 5.553], [3.02, 3.818, 9.884], [4.19, 7.248, 8.349], [8.236, 1.189, 9.255], [9.948, 6.637, 5.785], [6.011, 10.142, 7.719], [7.526, 5.428, 6.091], [4.11, 8.649, 9.399], [5.747, 3.474, 6.493], [0.671, 1.212, 16.003], [4.978, 2.168, 7.032], [7.135, 9.146, 12.128], [1.257, 3.793, 12.306], [4.911, 2.234, 8.676], [9.001, 5.64, 6.64], [4.127, 1.629, 11.109], [5.216, 6.1, 6.453], [1.629, 1.094, 7.976], [0.384, 2.489, 11.764], [0.963, 3.523, 8.14], [4.31, 1.323, 12.692], [9.448, 7.065, 9.44], [5.254, 3.717, 14.487], [4.354, 6.306, 13.33], [8.451, 9.209, 11.192], [4.964, 8.557, 10.742], [4.936, 10.326, 12.793], [9.766, 8.913, 12.092], [6.573, 4.87, 8.546], [2.074, 9.091, 7.631], [7.785, 3.262, 13.404], [5.418, 5.116, 13.688], [2.872, 1.353, 13.364], [5.188, 2.434, 13.501], [10.539, 8.134, 13.275], [6.244, 4.941, 6.939], [4.938, 7.596, 6.981], [1.471, 7.997, 8.626], [6.199, 8.6, 7.253], [1.042, 6.544, 6.102], [1.518, 5.007, 5.818], [0.704, 3.779, 6.538], [10.276, 0.089, 20.011], [0.178, 1.341, 12.85], [6.665, 6.421, 22.66], [10.165, 3.898, 22.47], [6.351, 3.436, 20.363], [8.415, 5.306, 22.952], [8.411, 9.185, 24.405], [8.428, 10.196, 20.83], [6.665, 3.896, 22.468], [8.321, 4.444, 20.279], [3.165, 6.42, 22.661], [8.661, 5.188, 16.046], [4.914, 5.306, 22.952], [1.413, 0.058, 22.937], [8.418, 6.746, 24.472], [6.912, 1.542, 19.538], [10.164, 1.177, 22.652], [7.779, 6.698, 18.022], [4.971, 6.264, 17.008], [3.27, 1.974, 17.59], [5.054, 5.011, 20.856], [4.912, 9.186, 24.409], [4.915, 6.745, 24.475], [3.101, 6.85, 19.814], [6.662, 9.149, 22.456], [4.913, 3.932, 24.421], [10.165, 6.423, 22.65], [4.913, 1.49, 24.466], [10.165, 9.152, 22.454], [6.666, 7.895, 24.042], [6.062, 7.798, 17.794], [4.632, 0.156, 20.786], [3.165, 9.146, 22.455], [8.338, 4.78, 18.146], [10.41, 3.835, 20.376], [9.445, -0.057, 18.144], [1.848, 3.1, 19.763], [1.414, 5.306, 22.95], [10.165, 7.894, 24.037], [1.415, 3.932, 24.422], [1.414, 1.489, 24.468], [6.411, 4.126, 18.453], [3.165, 7.895, 24.042], [3.164, 1.173, 22.65], [6.919, 9.694, 18.295], [1.331, 0.602, 14.262], [10.165, 2.639, 24.05], [6.664, 2.639, 24.048], [9.442, 3.089, 11.364], [4.838, 3.318, 17.387], [8.413, 3.932, 24.424], [7.16, 8.125, 15.972], [3.163, 3.896, 22.466], [2.821, 10.439, 15.696], [8.091, 1.162, 15.56], [4.913, 0.057, 22.936], [1.41, 6.745, 24.472], [6.664, 1.173, 22.654], [7.77, 0.931, 17.644], [3.167, 4.85, 20.09], [8.414, 1.49, 24.47], [2.979, 1.394, 19.683], [1.708, 0.224, 20.873], [3.996, 3.79, 15.544], [9.881, 2.0, 20.107], [1.413, 9.185, 24.408], [3.202, 8.69, 20.212], [8.414, 0.06, 22.936], [8.52, 2.863, 17.326], [1.125, 8.882, 19.33], [6.498, 10.028, 20.221], [3.164, 2.639, 24.046], [8.646, 7.135, 16.013], [9.491, 7.412, 14.307], [3.392, 10.045, 18.572], [4.189, 0.095, 16.884], [1.893, 5.38, 10.776], [1.068, 2.876, 17.312], [0.831, 9.203, 14.214], [3.158, 6.055, 16.482], [1.211, 0.967, 18.526], [4.902, 8.983, 16.606], [0.555, 5.153, 14.178], [1.02, 6.924, 12.767], [3.263, 6.358, 14.55], [1.329, 5.225, 20.912], [10.159, 3.295, 14.996], [0.997, 9.44, 17.309], [8.32, 2.946, 15.253], [10.32, 4.462, 18.448], [5.305, 8.347, 19.668], [3.28, 4.64, 18.024], [9.358, 5.216, 12.977], [3.597, 5.933, 11.942], [10.014, 7.91, 16.919], [6.402, 3.569, 15.66], [4.48, 2.846, 19.681], [5.664, 1.37, 16.998]]}, "run_times": ["melt and quench of 2 cells with the learned potential PET-MAD, 64 runs (170 atoms): 2,594 to 6,460 s each on 4 vCPUs (AMD EPYC, Intel Xeon).", "r²SCAN relaxation, 128 runs (170 atoms): 470 to 13,228 s each on 16 vCPUs (AMD EPYC, Intel Xeon).", "HSE06 single point, 4 runs (170 atoms): 803 to 1,091 s each on 16 vCPUs (AMD EPYC)."]}